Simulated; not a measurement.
{"formula": "Li2ScNpSe4", "space_group": "P2/m", "property": "relaxed structure and formation energy", "method": {"name": "r²SCAN", "program": "dft", "known_error": "On compounds of Pa to Cm in our tests, with or without rVV10, it missed over 50 measured formation enthalpies by 0.07 to 0.08 eV per atom and 147 volumes by 2.2% on average."}, "notes": ["A learned potential took the relaxation's first steps, and DFT finished it. No distortion of lower symmetry was looked for, except any that an order of spins or orbitals brings, so the crystal may be unstable against one.", "The values with spin–orbit coupling rest on a further run, with no atom moved and the spins started along c. All the others leave it out. With Pa to Cm we haven't tested the coupling's effect on the formation energy against measurement, and it can differ much between functionals and between programs.", "The hull is built from a list of measured and predicted phases of these elements, in the same method. Most of those were relaxed by a learned potential and then loosely by DFT, which in a few left the potential's cell as it was.", "In our tests the cohesive energies of 22 transition metals missed by 0.4 eV per atom on average, and a compound carries its elements' errors in proportion.", "In our tests the cohesive energies of Th to Cm missed by up to 1 eV per atom.", "A label such as Li1 counts that element's sites, in the structure's order.", "Our list of phases has no other structure of this formula, so none was compared.", "A partly filled 5f shell has several states in r²SCAN, and a calculation can end in one that is up to 0.1 eV per atom above the lowest, with another gap and another ranking of the magnetic orders.", "The moments on neptunium are the spins alone, without the orbital moment, which opposes the spin and is usually as large or larger. The real moments on neptunium, and their order, may be quite different, or they may vanish.", "Neptunium has no stable isotope, so this crystal is radioactive.", "With spin–orbit coupling a gap in r²SCAN is usually too narrow, so it needn't be nearer the real one than the gap without.", "r²SCAN can choose the wrong magnetic order, or give one to a crystal that really has none."], "caution": "Some of these results are doubtful; see the notes after them.", "values": {"formation_energy_eV_per_atom": -1.769, "energy_above_hull_meV_per_atom": 28, "cohesive_energy_eV_per_atom": 4.48, "band_gap_eV": 0.19, "gap_is_direct": false, "least_direct_gap_eV": 0.3, "density_g_per_cm3": 5.6, "volume_Å3_per_atom": 22.67, "magnetic_order": "ferromagnetic", "kind_of_order_is_decided_in_this_method": false, "net_moment_μB_per_formula_unit": 4.0, "formation_energy_with_spin_orbit_eV_per_atom": -1.745, "band_gap_with_spin_orbit_eV": 0.0, "dimensions_of_bonding": 3, "is_polar": false, "nearest_neighbours_Å": {"Sc–Se": 2.74, "Li–Se": 2.76, "Np–Se": 2.9}, "neighbours": {"Li1": "6 Se (2 at 2.76 and 4 at 2.77 Å) [LiSe₆ octahedron, angles 87 to 93°]", "Li2": "6 Se (4 at 2.90 and 2 at 2.92 Å) [LiSe₆ octahedron, angles 87 to 93°]", "Sc": "6 Se (2 at 2.74 and 4 at 2.77 Å) [ScSe₆ octahedron, angles 87 to 93°]", "Np": "6 Se at 2.90 Å [NpSe₆ octahedron, angles 86 to 94°]", "Se1": "3 Li (1 at 2.76 and 2 at 2.90 Å), 2 Sc at 2.77 Å and 1 Np at 2.90 Å", "Se2": "1 Sc at 2.74 Å, 3 Li (2 at 2.77 and 1 at 2.92 Å) and 2 Np at 2.90 Å"}, "shortest_distances_of_other_pairs_Å": {"Li–Sc": 3.98, "Li–Np": 3.98}, "lowest_mixture_of_other_formulas": [{"formula": "LiScSe2", "space_group": "R-3m", "share_of_atoms": 0.5, "formation_energy_eV_per_atom": -1.831, "structure_is_by_analogy": true}, {"formula": "Np2Se3", "space_group": "Pnma", "share_of_atoms": 0.312, "formation_energy_eV_per_atom": -1.964, "structure_is_by_analogy": true}, {"formula": "Li2Se", "space_group": "Fm-3m", "share_of_atoms": 0.188, "formation_energy_eV_per_atom": -1.429, "structure_is_from": "the Materials Project"}], "energy_above_that_mixture_meV_per_atom": 28}, "structure": {"cell": {"a": 6.868, "b": 4.02, "c": 6.979, "beta": 109.71}, "sites": [["Li", "1a", 0, 0, 0], ["Li", "1f", 0, 0.5, 0.5], ["Sc", "1e", 0.5, 0.5, 0], ["Np", "1g", 0.5, 0, 0.5], ["Se", "2m", 0.2553, 0, 0.7672], ["Se", "2n", 0.2466, 0.5, 0.231]], "relaxed_in": "r²SCAN", "before_relaxation": {"source": "a calculated one from the Alexandria database", "space_group": "P2/m", "cell": {"a": 6.864, "b": 3.984, "c": 6.898, "beta": 109.58}, "sites": [["Li", "1a", 0, 0, 0], ["Li", "1f", 0, 0.5, 0.5], ["Sc", "1e", 0.5, 0.5, 0], ["Np", "1g", 0.5, 0, 0.5], ["Se", "2m", 0.2538, 0, 0.7629], ["Se", "2n", 0.2462, 0.5, 0.2361]]}}, "notes_on_the_results": {"notes": ["Through its 6 Se, Li1 shares edges with 6 Li, 4 Sc and 2 Np, and corners with 6 Np. Through its 6 Se, Li2 shares edges with 6 Li, 2 Sc and 4 Np, and corners with 6 Sc. Through its 6 Se, Sc shares edges with 6 Li, 2 Sc and 4 Np, and corners with 6 Li. Through its 6 Se, Np shares edges with 6 Li, 4 Sc and 2 Np, and corners with 6 Li.", "The formation energy is relative to bcc Li, hcp Sc (ferromagnetic in r²SCAN, unlike the real metal; the moments lower that metal by about 40 meV per Sc atom), α-Np and trigonal Se.", "The magnetic order is undecided, since the lowest states are too close to rank with confidence.", "The gap depends on the order: in r²SCAN and on the same k-points, another state, with opposed spins and no net moment, has a gap that is 0.15 eV wider.", "The band gap is indirect, from the zone-boundary point k = (0.5, 0, 0) to the zone-boundary point k = (0.5, 0.5, −0.5). Both edges of the gap belong to the majority spin. The least direct gap within one spin lies at Γ. r²SCAN puts the filled 5f levels of neptunium too high and the empty ones too low, so the real gap may be much wider than r²SCAN's. Here k is in the reciprocal axes of the conventional cell.", "With spin–orbit coupling it has no gap, as the valence and conduction bands, of both spins together, overlap by at least 0.02 eV."]}, "run_times": {"relaxation_and_ground_state": ["The learned potential PET-OMat, first guess at the structure, which DFT may not use (8 atoms): 10 s on 4 vCPUs (Intel Xeon).", "r²SCAN single point, 15 runs (spin-polarised): from 13 s (8 atoms, 60 k-points, light settings) to 36 s (16 atoms, 36 k-points, light settings) on 4 vCPUs, summing to 6.2 min.", "r²SCAN single point, 5 runs (spin-polarised): from 24 s (8 atoms, 240 k-points) to 55 s (8 atoms, 256 k-points) on 16 vCPUs, summing to 3.4 min.", "r²SCAN relaxation (8 atoms, 240 k-points, spin-polarised, 9 steps): 2.3 min on 16 vCPUs (Intel Xeon).", "r²SCAN single point with band energies, 3 runs (8 atoms, 240 k-points, spin-polarised): from 38 s (bands at 11 k-points) to 64 s (bands at 217 k-points) on 16 vCPUs (Intel Xeon), summing to 2.4 min.", "r²SCAN single point with band energies (8 atoms, 60 k-points, bands at 16 k-points, spin-polarised): 33 s on 4 vCPUs (Intel Xeon).", "r²SCAN+SOC single point with band energies (8 atoms, 60 k-points, bands at 16 k-points): 2.4 min on 16 vCPUs (Intel Xeon).", "Together these used 3.2 vCPU-hours."]}}